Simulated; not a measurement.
{"formula": "Zr4Ga2Al9Si", "space_group": "Pmmm", "property": "electric field gradients and quadrupole couplings", "method": {"name": "r²SCAN", "program": "dft", "known_error": "In our tests on 74 crystals, 83 quadrupole couplings of various elements lay typically 10% from the measured ones, and within 25% four times in five, though small ones can be far off."}, "notes": ["The gradients are for atoms at rest. Vzz is the tensor's principal value of largest size. A coupling is the size of eQVzz/h, for the isotope's tabulated quadrupole moment Q (Stone, IAEA, INDC(NDS)-0833, 2021). A site's number counts its element's sites in the structure's order.", "At Zr1, Zr2, Ga and Si, a coarser mesh of k-points may change the gradient by up to a quarter, or by 0.04 × 10²¹ V/m² where it is small."], "caution": "Some of these results are doubtful; see the notes after them.", "values": {"sites": {"Zr1": {"Vzz_1e21_V_per_m2": -1.07, "asymmetry": 0.97, "isotope": "91Zr", "quadrupole_coupling_size_MHz": 4.55, "highest_NQR_line_MHz": 1.21}, "Zr2": {"Vzz_1e21_V_per_m2": -1.39, "asymmetry": 0.84, "isotope": "91Zr", "quadrupole_coupling_size_MHz": 5.93, "highest_NQR_line_MHz": 1.61}, "Ga": {"Vzz_1e21_V_per_m2": 10.5, "asymmetry": 0.2, "isotope": "69Ga", "quadrupole_coupling_size_MHz": 43.5, "highest_NQR_line_MHz": 21.9}, "Al1": {"Vzz_1e21_V_per_m2": 2.21, "asymmetry": 0.03, "Vzz_axis": "along b", "isotope": "27Al", "quadrupole_coupling_size_MHz": 7.83, "highest_NQR_line_MHz": 2.35}, "Al2": {"Vzz_1e21_V_per_m2": 3.0, "asymmetry": 0.5, "Vzz_axis": "along a", "isotope": "27Al", "quadrupole_coupling_size_MHz": 10.6, "highest_NQR_line_MHz": 3.05}, "Al3": {"Vzz_1e21_V_per_m2": 2.12, "asymmetry": 0.05, "Vzz_axis": "along a", "isotope": "27Al", "quadrupole_coupling_size_MHz": 7.53, "highest_NQR_line_MHz": 2.26}, "Al4": {"Vzz_1e21_V_per_m2": 0.46, "asymmetry": 0.95, "Vzz_axis": "along a", "isotope": "27Al", "quadrupole_coupling_size_MHz": 1.62, "highest_NQR_line_MHz": 0.431}, "Al5": {"Vzz_1e21_V_per_m2": 0.47, "asymmetry": 0.86, "Vzz_axis": "along b", "isotope": "27Al", "quadrupole_coupling_size_MHz": 1.67, "highest_NQR_line_MHz": 0.453}, "Al6": {"Vzz_1e21_V_per_m2": 3.12, "asymmetry": 0.01, "Vzz_axis": "along c", "isotope": "27Al", "quadrupole_coupling_size_MHz": 11.1, "highest_NQR_line_MHz": 3.32}, "Si": {"Vzz_1e21_V_per_m2": 3.82, "asymmetry": 0.0}}}, "structure": {"cell": {"a": 3.946, "b": 4, "c": 17.272}, "sites": [["Zr", "2q", 0, 0, 0.1201], ["Zr", "2t", 0.5, 0.5, 0.3845], ["Ga", "2q", 0, 0, 0.3678], ["Al", "1b", 0.5, 0, 0], ["Al", "1d", 0.5, 0, 0.5], ["Al", "1e", 0, 0.5, 0], ["Al", "2r", 0, 0.5, 0.2483], ["Al", "2s", 0.5, 0, 0.2486], ["Al", "2t", 0.5, 0.5, 0.1233], ["Si", "1g", 0, 0.5, 0.5]], "relaxed_in": "r²SCAN", "starting_structure": "a calculated one, made by putting other elements into a structure from the Materials Project or the Crystallography Open Database and relaxing it with the learned potential PET-OMat"}, "ground_state": {"method": "r²SCAN", "program": "dft", "energy_above_hull_meV_per_atom": 23, "magnetic_order": "none"}, "notes_on_the_results": {"notes": ["By Löwdin's projections, Al1's p orbital along the axis of Vzz holds 0.65 electrons, and the two across it 0.77 each on average; Al2's p orbital along the axis of Vzz holds 0.58 electrons, and the two across it 0.74 each on average; Al6's p orbital along the axis of Vzz holds 0.59 electrons, and the two across it 0.75 each on average. These counts move charge from anions to cations, so they compare only between sites with like neighbours, and to about 0.03 electron. In our tests an imbalance of under 0.2 electron followed the gradient poorly.", "Where the asymmetry is near 1, Vzz's sign and axis say little."]}, "run_times": {"this_property": ["r²SCAN single point with electric field gradients, 2 runs (16 atoms): 10 s (324 k-points) and 16 s (702 k-points) on 16 vCPUs (AMD EPYC).", "r²SCAN single point (16 atoms, 324 k-points): 12 s on 16 vCPUs (AMD EPYC).", "Together these used 10 vCPU-minutes."]}}